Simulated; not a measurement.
{"formula": "WNi4Pt4", "space_group": "I4/mmm", "property": "orbital make-up of the electronic states", "method": {"name": "r²SCAN, with Löwdin's projections of the states", "program": "our DFT code", "known_error": "In our tests on 61 crystals, our DFT code and VASP agreed within 0.05 eV on a centre and 1 point on a share nine times in ten, but another choice of orbitals often changes a share by 10 to 60% of itself, and typically moves a centre by 0.1 eV, or by 0.3 for an early metal's d and 0.7 for a metal's p."}, "notes": ["Our DFT code projects the states on free atoms' orbitals, made orthogonal by Löwdin's method, and our own script averages over energy, so counts and shares are approximate.", "A shell's centre is the mean energy of the middle 80% of its filled states, over all its element's atoms, and its marks are the means around their 10% and 90% points. Its count includes its share of the bonds, so a formally empty shell has one too.", "Energies are from the Fermi level, and states are counted down to −12 eV, or −17 for W 5d. A shell may have gaps between its marks, so its centre is a mean and needn't be a level. Weight in a distant band can pull a mark far out, and the centre too.", "Densities of states are of both spins, and are converged to about 5%, except beside narrow peaks and in dips. Those at the Fermi level are averaged over about 0.1 eV, so beside a steep edge they take in its tail.", "The rest of the states lies in shells that aren't named, such as most elements' outer s, or in no orbital, as between the atoms. Most metals' empty p shells aren't projected on, so their neighbours' counts and shares take in part of that weight.", "These states are calculated without spin–orbit coupling, which would split Pt 5d and W 5d.", "The remaining notes are on the crystal's structure and ground state.", "r²SCAN can give a metal moments that are too large, or that the real one lacks, and can choose the wrong order."], "caution": "The crystal's structure or ground state is in some doubt; see the notes after the results.", "structure": {"cell": {"a": 7.993, "c": 3.772}, "sites": [["W", "2a", 0, 0, 0], ["Ni", "8i", 0.3383, 0, 0], ["Pt", "8h", 0.3337, 0.3337, 0]], "relaxed_in": "r²SCAN", "starting_structure": "a calculated one from the Alexandria database"}, "values": {"filled_shells": {"W 5d": {"electrons_per_atom": 4.8, "centre_eV": -4.02, "lower_mark_eV": -6.9, "upper_mark_eV": -1.1}, "Ni 3d": {"electrons_per_atom": 8.8, "centre_eV": -1.88, "lower_mark_eV": -3.8, "upper_mark_eV": -0.6}, "Pt 5d": {"electrons_per_atom": 8.9, "centre_eV": -4.13, "lower_mark_eV": -6.5, "upper_mark_eV": -1.2}}, "states_at_the_fermi_level_per_eV_per_atom": 1.0, "mean_states_per_eV_per_atom_in_ranges_from_the_fermi_level": {"−1.5 to 0 eV": 1.5, "−0.3 to 0 eV": 0.92, "0 to 0.3 eV": 0.98, "0 to 1.5 eV": 0.79}, "shares_at_the_fermi_level_percent": {"Ni 3d": 61, "Pt 5d": 24, "W 5d": 7, "the rest": 8}, "states_at_the_fermi_level_per_eV_per_atom_of_its_element": {"W 5d": 0.63, "Ni 3d": 1.37, "Pt 5d": 0.55}}, "ground_state": {"method": "r²SCAN", "program": "our DFT code", "energy_above_hull_meV_per_atom": 97, "magnetic_order": "ferromagnetic", "kind_of_order_is_decided_in_this_method": false}, "notes_on_the_results": {"notes": ["Within 1.5 eV of the Fermi level the density of states, per eV and atom and averaged over about 0.1 eV, is highest (2.06) at −1.30 eV. Within 1.5 eV of the Fermi level it is lowest (0.47) at the upper end of that range.", "The remaining notes are on the crystal's structure and ground state.", "The magnetic order is undecided, since the lowest states are too close to rank with confidence."]}, "run_times": {"this_property": ["Our DFT code, r²SCAN single point with density of states (9 atoms, 10×10×10 k-mesh, 19×19×19 k-mesh for the density of states, spin-polarised): 77 s on 16 vCPUs (AMD EPYC)."]}}